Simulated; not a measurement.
{"series": "On GaF₃(01-12) at its fivefold site, one Ga atom takes one acac after another", "what_changes": "their number", "about": "These values are gathered from the members' own records, and the series may have further members that aren't given here. A pair of members is compared in the methods that have both. The methods disagree on it if two put it in opposite orders, each by more than any stated margin, and it's otherwise too close to tell if one is within that margin. Signs are counted likewise. A percentage is null where the mean size is within the margin. Agreement between methods doesn't show that they're right.", "quantities": [{"quantity": "the energy to take up the last ligand from its acid, in eV", "methods_and_checks": ["A model of a step in thermal atomic layer etching. Materials and reagents are varied systematically, so this pair needn't be a known or workable etch. Each value is the energy of its equation's right side less the left, so a large positive one is a very unfavourable step. What isn't in square brackets is a gas. Each gas is the one written molecule, though some would condense or form dimers, as those of Al and Ga do strongly. Plane-wave PAW DFT, with no zero-point terms. Learned potentials proposed the structures, r²SCAN+rVV10 converged them, and any other method is a single point on those. RPBE has no dispersion term, so can put a state that dispersion binds, as it does a large adsorbed molecule, far too high. This sort missed our check against the temperatures at which chlorosilanes and TiCl₄ begin to etch fluoride powders, which tests only an order. Over 17 cases, the energy of an atom's whole removal from one flat face in r²SCAN+rVV10 put 28 of 38 like pairs (74%) in the measured order, where the mark was 75% and chance gives 50%. Those cases rest on seven slabs, and no other ligand or sort of surface was tested. With two or more ligands on the atom, one search alone can miss a far lower form. "], "members": [{"member": "1", "note": "[surface] + Hacac → [Ga with 1 acac] + HF. acac is acetylacetonate.", "r²SCAN+rVV10": -1.24, "HSE06-D3(BJ)": -1.16, "rev-vdW-DF2": -1.01, "RPBE": -0.17, "ωB97M-V": -1.33}, {"member": "2", "note": "[Ga with 1 acac] + Hacac → [Ga with 2 acac] + HF. acac is acetylacetonate. By a learned potential, the surface with 2 acac on its Ga atom and 2 F fewer is metastable by about 1.2 eV.", "r²SCAN+rVV10": 0.09, "HSE06-D3(BJ)": 0.3, "rev-vdW-DF2": 0.37, "RPBE": 1.9, "ωB97M-V": -0.06}, {"member": "3", "note": "[Ga with 2 acac] + Hacac → [Ga with 3 acac] + HF. acac is acetylacetonate. By a learned potential, the surface with 3 acac on its Ga atom and 3 F fewer is metastable by about 2.9 eV.", "r²SCAN+rVV10": 1.12, "HSE06-D3(BJ)": 1.07, "rev-vdW-DF2": 0.93, "RPBE": 1.57, "ωB97M-V": 0.98}], "agreement": {"margin": 0.03, "all methods but RPBE": {"on_each_member's_sign": {"agree": 2, "disagree": 1}, "on_each_pair's_order": {"agree": 3, "disagree": 0}}, "all methods": {"on_each_member's_sign": {"agree": 2, "disagree": 1}, "on_each_pair's_order": {"agree": 2, "disagree": 1}}, "HSE06-D3(BJ) against r²SCAN+rVV10": {"on_each_member's_sign": {"agree": 3, "disagree": 0}, "on_each_pair's_order": {"agree": 3, "disagree": 0}, "mean_difference": 0.08, "mean_absolute_difference_as_percent_of_the_mean_size": 13.9, "mean_absolute_difference_in_changes_between_members_as_percent_of_their_mean_size": 11.0}, "rev-vdW-DF2 against r²SCAN+rVV10": {"on_each_member's_sign": {"agree": 3, "disagree": 0}, "on_each_pair's_order": {"agree": 3, "disagree": 0}, "mean_difference": 0.107, "mean_absolute_difference_as_percent_of_the_mean_size": 28.6, "mean_absolute_difference_in_changes_between_members_as_percent_of_their_mean_size": 19.9}, "ωB97M-V against r²SCAN+rVV10": {"on_each_member's_sign": {"agree": 2, "disagree": 1}, "on_each_pair's_order": {"agree": 3, "disagree": 0}, "mean_difference": -0.127, "mean_absolute_difference_as_percent_of_the_mean_size": 15.5, "mean_absolute_difference_in_changes_between_members_as_percent_of_their_mean_size": 2.5}, "RPBE against r²SCAN+rVV10": {"on_each_member's_sign": {"agree": 3, "disagree": 0}, "on_each_pair's_order": {"agree": 2, "disagree": 1}, "mean_difference": 1.11, "mean_absolute_difference_as_percent_of_the_mean_size": 135.9, "mean_absolute_difference_in_changes_between_members_as_percent_of_their_mean_size": 57.6}}}, {"quantity": "the energy for the atom to leave with its ligands, in eV", "methods_and_checks": ["A model of a step in thermal atomic layer etching. Materials and reagents are varied systematically, so this pair needn't be a known or workable etch. Each value is the energy of its equation's right side less the left, so a large positive one is a very unfavourable step. What isn't in square brackets is a gas. Each gas is the one written molecule, though some would condense or form dimers, as those of Al and Ga do strongly. Plane-wave PAW DFT, with no zero-point terms. Learned potentials proposed the structures, r²SCAN+rVV10 converged them, and any other method is a single point on those. RPBE has no dispersion term, so can put a state that dispersion binds, as it does a large adsorbed molecule, far too high. This sort missed our check against the temperatures at which chlorosilanes and TiCl₄ begin to etch fluoride powders, which tests only an order. Over 17 cases, the energy of an atom's whole removal from one flat face in r²SCAN+rVV10 put 28 of 38 like pairs (74%) in the measured order, where the mark was 75% and chance gives 50%. Those cases rest on seven slabs, and no other ligand or sort of surface was tested. With two or more ligands on the atom, one search alone can miss a far lower form. "], "members": [{"member": "1", "note": "[Ga with 1 acac] → [vacancy] + GaF₂(acac). In r²SCAN+rVV10 the vacancy can heal by 1.1 eV.", "r²SCAN+rVV10": 4.9, "HSE06-D3(BJ)": 4.32, "rev-vdW-DF2": 3.83, "RPBE": 1.72, "ωB97M-V": 4.76}, {"member": "2", "note": "[Ga with 2 acac] → [vacancy] + GaF(acac)₂. By a learned potential, the surface with 2 acac on its Ga atom and 2 F fewer is metastable by about 1.2 eV. In r²SCAN+rVV10 the vacancy can heal by 1.1 eV.", "r²SCAN+rVV10": 4.77, "HSE06-D3(BJ)": 4.04, "rev-vdW-DF2": 3.53, "RPBE": 0.11, "ωB97M-V": 4.76}, {"member": "3", "note": "[Ga with 3 acac] → [vacancy] + Ga(acac)₃. By a learned potential, the surface with 3 acac on its Ga atom and 3 F fewer is metastable by about 2.9 eV. In r²SCAN+rVV10 the vacancy can heal by 1.1 eV.", "r²SCAN+rVV10": 3.5, "HSE06-D3(BJ)": 2.87, "rev-vdW-DF2": 2.54, "RPBE": -1.18, "ωB97M-V": 3.58}], "agreement": {"margin": 0.03, "all methods but RPBE": {"on_each_member's_sign": {"agree": 3, "disagree": 0}, "on_each_pair's_order": {"agree": 2, "disagree": 0, "too_close_to_tell": 1}}, "all methods": {"on_each_member's_sign": {"agree": 2, "disagree": 1}, "on_each_pair's_order": {"agree": 2, "disagree": 0, "too_close_to_tell": 1}}, "HSE06-D3(BJ) against r²SCAN+rVV10": {"on_each_member's_sign": {"agree": 3, "disagree": 0}, "on_each_pair's_order": {"agree": 3, "disagree": 0}, "mean_difference": -0.647, "mean_absolute_difference_as_percent_of_the_mean_size": 14.7, "mean_absolute_difference_in_changes_between_members_as_percent_of_their_mean_size": 10.7}, "rev-vdW-DF2 against r²SCAN+rVV10": {"on_each_member's_sign": {"agree": 3, "disagree": 0}, "on_each_pair's_order": {"agree": 3, "disagree": 0}, "mean_difference": -1.09, "mean_absolute_difference_as_percent_of_the_mean_size": 24.8, "mean_absolute_difference_in_changes_between_members_as_percent_of_their_mean_size": 20.0}, "ωB97M-V against r²SCAN+rVV10": {"on_each_member's_sign": {"agree": 3, "disagree": 0}, "on_each_pair's_order": {"agree": 2, "disagree": 0, "too_close_to_tell": 1}, "mean_difference": -0.0233, "mean_absolute_difference_as_percent_of_the_mean_size": 1.7, "mean_absolute_difference_in_changes_between_members_as_percent_of_their_mean_size": 15.7}, "RPBE against r²SCAN+rVV10": {"on_each_member's_sign": {"agree": 2, "disagree": 1}, "on_each_pair's_order": {"agree": 3, "disagree": 0}, "mean_difference": -4.17, "mean_absolute_difference_as_percent_of_the_mean_size": 95.1, "mean_absolute_difference_in_changes_between_members_as_percent_of_their_mean_size": 107.1}}}, {"quantity": "the energy of the whole removal from this site, in eV", "methods_and_checks": ["A model of a step in thermal atomic layer etching. Materials and reagents are varied systematically, so this pair needn't be a known or workable etch. Each value is the energy of its equation's right side less the left, so a large positive one is a very unfavourable step. What isn't in square brackets is a gas. Each gas is the one written molecule, though some would condense or form dimers, as those of Al and Ga do strongly. Plane-wave PAW DFT, with no zero-point terms. Learned potentials proposed the structures, r²SCAN+rVV10 converged them, and any other method is a single point on those. RPBE has no dispersion term, so can put a state that dispersion binds, as it does a large adsorbed molecule, far too high. This sort missed our check against the temperatures at which chlorosilanes and TiCl₄ begin to etch fluoride powders, which tests only an order. Over 17 cases, the energy of an atom's whole removal from one flat face in r²SCAN+rVV10 put 28 of 38 like pairs (74%) in the measured order, where the mark was 75% and chance gives 50%. Those cases rest on seven slabs, and no other ligand or sort of surface was tested. With two or more ligands on the atom, one search alone can miss a far lower form. "], "members": [{"member": "1", "note": "[surface] + Hacac → [vacancy] + GaF₂(acac) + HF. In r²SCAN+rVV10 the vacancy can heal by 1.1 eV.", "r²SCAN+rVV10": 3.66, "HSE06-D3(BJ)": 3.16, "rev-vdW-DF2": 2.82, "RPBE": 1.55, "ωB97M-V": 3.44}, {"member": "2", "note": "[surface] + 2 Hacac → [vacancy] + GaF(acac)₂ + 2 HF. In r²SCAN+rVV10 the vacancy can heal by 1.1 eV.", "r²SCAN+rVV10": 3.63, "HSE06-D3(BJ)": 3.17, "rev-vdW-DF2": 2.89, "RPBE": 1.84, "ωB97M-V": 3.37}, {"member": "3", "note": "[surface] + 3 Hacac → [vacancy] + Ga(acac)₃ + 3 HF. In r²SCAN+rVV10 the vacancy can heal by 1.1 eV.", "r²SCAN+rVV10": 3.48, "HSE06-D3(BJ)": 3.07, "rev-vdW-DF2": 2.83, "RPBE": 2.12, "ωB97M-V": 3.17}], "agreement": {"margin": 0.03, "all methods but RPBE": {"on_each_member's_sign": {"agree": 3, "disagree": 0}, "on_each_pair's_order": {"agree": 1, "disagree": 1, "too_close_to_tell": 1}}, "all methods": {"on_each_member's_sign": {"agree": 3, "disagree": 0}, "on_each_pair's_order": {"agree": 0, "disagree": 3}}, "HSE06-D3(BJ) against r²SCAN+rVV10": {"on_each_member's_sign": {"agree": 3, "disagree": 0}, "on_each_pair's_order": {"agree": 2, "disagree": 0, "too_close_to_tell": 1}, "mean_difference": -0.457, "mean_absolute_difference_as_percent_of_the_mean_size": 12.7, "mean_absolute_difference_in_changes_between_members_as_percent_of_their_mean_size": 50.0}, "rev-vdW-DF2 against r²SCAN+rVV10": {"on_each_member's_sign": {"agree": 3, "disagree": 0}, "on_each_pair's_order": {"agree": 1, "disagree": 0, "too_close_to_tell": 2}, "mean_difference": -0.743, "mean_absolute_difference_as_percent_of_the_mean_size": 20.7, "mean_absolute_difference_in_changes_between_members_as_percent_of_their_mean_size": 105.6}, "ωB97M-V against r²SCAN+rVV10": {"on_each_member's_sign": {"agree": 3, "disagree": 0}, "on_each_pair's_order": {"agree": 2, "disagree": 0, "too_close_to_tell": 1}, "mean_difference": -0.263, "mean_absolute_difference_as_percent_of_the_mean_size": 7.3, "mean_absolute_difference_in_changes_between_members_as_percent_of_their_mean_size": 50.0}, "RPBE against r²SCAN+rVV10": {"on_each_member's_sign": {"agree": 3, "disagree": 0}, "on_each_pair's_order": {"agree": 0, "disagree": 2, "too_close_to_tell": 1}, "mean_difference": -1.75, "mean_absolute_difference_as_percent_of_the_mean_size": 48.8, "mean_absolute_difference_in_changes_between_members_as_percent_of_their_mean_size": 416.7}}}, {"quantity": "the energy of the whole removal from the bulk crystal, in eV", "methods_and_checks": ["A model of a step in thermal atomic layer etching. Materials and reagents are varied systematically, so this pair needn't be a known or workable etch. Each value is the energy of its equation's right side less the left, so a large positive one is a very unfavourable step. What isn't in square brackets is a gas. Each gas is the one written molecule, though some would condense or form dimers, as those of Al and Ga do strongly. Plane-wave PAW DFT, with no zero-point terms. Learned potentials proposed the structures, r²SCAN+rVV10 converged them, and any other method is a single point on those. RPBE has no dispersion term, so can put a state that dispersion binds, as it does a large adsorbed molecule, far too high. This sort missed our check against the temperatures at which chlorosilanes and TiCl₄ begin to etch fluoride powders, which tests only an order. Over 17 cases, the energy of an atom's whole removal from one flat face in r²SCAN+rVV10 put 28 of 38 like pairs (74%) in the measured order, where the mark was 75% and chance gives 50%. Those cases rest on seven slabs, and no other ligand or sort of surface was tested. With two or more ligands on the atom, one search alone can miss a far lower form. "], "members": [{"member": "1", "note": "[Ga's share of the crystal] + Hacac → GaF₂(acac) + HF.", "r²SCAN+rVV10": 1.83, "HSE06-D3(BJ)": 1.46, "rev-vdW-DF2": 1.3, "RPBE": 0.41, "ωB97M-V": 1.64}, {"member": "2", "note": "[Ga's share of the crystal] + 2 Hacac → GaF(acac)₂ + 2 HF.", "r²SCAN+rVV10": 1.8, "HSE06-D3(BJ)": 1.47, "rev-vdW-DF2": 1.38, "RPBE": 0.69, "ωB97M-V": 1.57}, {"member": "3", "note": "[Ga's share of the crystal] + 3 Hacac → Ga(acac)₃ + 3 HF.", "r²SCAN+rVV10": 1.65, "HSE06-D3(BJ)": 1.37, "rev-vdW-DF2": 1.32, "RPBE": 0.98, "ωB97M-V": 1.38}], "agreement": {"margin": 0.03, "all methods but RPBE": {"on_each_member's_sign": {"agree": 3, "disagree": 0}, "on_each_pair's_order": {"agree": 1, "disagree": 1, "too_close_to_tell": 1}}, "all methods": {"on_each_member's_sign": {"agree": 3, "disagree": 0}, "on_each_pair's_order": {"agree": 0, "disagree": 3}}, "HSE06-D3(BJ) against r²SCAN+rVV10": {"on_each_member's_sign": {"agree": 3, "disagree": 0}, "on_each_pair's_order": {"agree": 2, "disagree": 0, "too_close_to_tell": 1}, "mean_difference": -0.327, "mean_absolute_difference_as_percent_of_the_mean_size": 18.6, "mean_absolute_difference_in_changes_between_members_as_percent_of_their_mean_size": 50.0}, "rev-vdW-DF2 against r²SCAN+rVV10": {"on_each_member's_sign": {"agree": 3, "disagree": 0}, "on_each_pair's_order": {"agree": 1, "disagree": 0, "too_close_to_tell": 2}, "mean_difference": -0.427, "mean_absolute_difference_as_percent_of_the_mean_size": 24.2, "mean_absolute_difference_in_changes_between_members_as_percent_of_their_mean_size": 111.1}, "ωB97M-V against r²SCAN+rVV10": {"on_each_member's_sign": {"agree": 3, "disagree": 0}, "on_each_pair's_order": {"agree": 2, "disagree": 0, "too_close_to_tell": 1}, "mean_difference": -0.23, "mean_absolute_difference_as_percent_of_the_mean_size": 13.1, "mean_absolute_difference_in_changes_between_members_as_percent_of_their_mean_size": 44.4}, "RPBE against r²SCAN+rVV10": {"on_each_member's_sign": {"agree": 3, "disagree": 0}, "on_each_pair's_order": {"agree": 0, "disagree": 2, "too_close_to_tell": 1}, "mean_difference": -1.07, "mean_absolute_difference_as_percent_of_the_mean_size": 60.6, "mean_absolute_difference_in_changes_between_members_as_percent_of_their_mean_size": 416.7}}}, {"quantity": "the energy to take up the last ligand from another reagent, in eV", "methods_and_checks": ["A model of a step in thermal atomic layer etching. Materials and reagents are varied systematically, so this pair needn't be a known or workable etch. Each value is the energy of its equation's right side less the left, so a large positive one is a very unfavourable step. What isn't in square brackets is a gas. Each gas is the one written molecule, though some would condense or form dimers, as those of Al and Ga do strongly. Plane-wave PAW DFT, with no zero-point terms. Learned potentials proposed the structures, r²SCAN+rVV10 converged them, and any other method is a single point on those. RPBE has no dispersion term, so can put a state that dispersion binds, as it does a large adsorbed molecule, far too high. This sort missed our check against the temperatures at which chlorosilanes and TiCl₄ begin to etch fluoride powders, which tests only an order. Over 17 cases, the energy of an atom's whole removal from one flat face in r²SCAN+rVV10 put 28 of 38 like pairs (74%) in the measured order, where the mark was 75% and chance gives 50%. Those cases rest on seven slabs, and no other ligand or sort of surface was tested. With two or more ligands on the atom, one search alone can miss a far lower form. "], "members": [{"member": "1", "note": "[surface] + Sn(acac)₂ → [Ga with 1 acac] + SnF(acac).", "r²SCAN+rVV10": -1.46, "HSE06-D3(BJ)": -1.39, "rev-vdW-DF2": -1.27, "RPBE": -0.74, "ωB97M-V": -1.47}, {"member": "2", "note": "[Ga with 1 acac] + Sn(acac)₂ → [Ga with 2 acac] + SnF(acac). By a learned potential, the surface with 2 acac on its Ga atom and 2 F fewer is metastable by about 1.2 eV.", "r²SCAN+rVV10": -0.14, "HSE06-D3(BJ)": 0.07, "rev-vdW-DF2": 0.11, "RPBE": 1.33, "ωB97M-V": -0.21}, {"member": "3", "note": "[Ga with 2 acac] + Sn(acac)₂ → [Ga with 3 acac] + SnF(acac). By a learned potential, the surface with 3 acac on its Ga atom and 3 F fewer is metastable by about 2.9 eV.", "r²SCAN+rVV10": 0.89, "HSE06-D3(BJ)": 0.84, "rev-vdW-DF2": 0.67, "RPBE": 1.01, "ωB97M-V": 0.83}], "agreement": {"margin": 0.03, "all methods but RPBE": {"on_each_member's_sign": {"agree": 2, "disagree": 1}, "on_each_pair's_order": {"agree": 3, "disagree": 0}}, "all methods": {"on_each_member's_sign": {"agree": 2, "disagree": 1}, "on_each_pair's_order": {"agree": 2, "disagree": 1}}, "HSE06-D3(BJ) against r²SCAN+rVV10": {"on_each_member's_sign": {"agree": 2, "disagree": 1}, "on_each_pair's_order": {"agree": 3, "disagree": 0}, "mean_difference": 0.0767, "mean_absolute_difference_as_percent_of_the_mean_size": 13.3, "mean_absolute_difference_in_changes_between_members_as_percent_of_their_mean_size": 11.1}, "rev-vdW-DF2 against r²SCAN+rVV10": {"on_each_member's_sign": {"agree": 2, "disagree": 1}, "on_each_pair's_order": {"agree": 3, "disagree": 0}, "mean_difference": 0.0733, "mean_absolute_difference_as_percent_of_the_mean_size": 26.5, "mean_absolute_difference_in_changes_between_members_as_percent_of_their_mean_size": 20.0}, "ωB97M-V against r²SCAN+rVV10": {"on_each_member's_sign": {"agree": 3, "disagree": 0}, "on_each_pair's_order": {"agree": 3, "disagree": 0}, "mean_difference": -0.0467, "mean_absolute_difference_as_percent_of_the_mean_size": 5.6, "mean_absolute_difference_in_changes_between_members_as_percent_of_their_mean_size": 2.6}, "RPBE against r²SCAN+rVV10": {"on_each_member's_sign": {"agree": 2, "disagree": 1}, "on_each_pair's_order": {"agree": 2, "disagree": 1}, "mean_difference": 0.77, "mean_absolute_difference_as_percent_of_the_mean_size": 92.8, "mean_absolute_difference_in_changes_between_members_as_percent_of_their_mean_size": 57.4}}}, {"quantity": "the energy of the whole removal from this site by that reagent, in eV", "methods_and_checks": ["A model of a step in thermal atomic layer etching. Materials and reagents are varied systematically, so this pair needn't be a known or workable etch. Each value is the energy of its equation's right side less the left, so a large positive one is a very unfavourable step. What isn't in square brackets is a gas. Each gas is the one written molecule, though some would condense or form dimers, as those of Al and Ga do strongly. Plane-wave PAW DFT, with no zero-point terms. Learned potentials proposed the structures, r²SCAN+rVV10 converged them, and any other method is a single point on those. RPBE has no dispersion term, so can put a state that dispersion binds, as it does a large adsorbed molecule, far too high. This sort missed our check against the temperatures at which chlorosilanes and TiCl₄ begin to etch fluoride powders, which tests only an order. Over 17 cases, the energy of an atom's whole removal from one flat face in r²SCAN+rVV10 put 28 of 38 like pairs (74%) in the measured order, where the mark was 75% and chance gives 50%. Those cases rest on seven slabs, and no other ligand or sort of surface was tested. With two or more ligands on the atom, one search alone can miss a far lower form. "], "members": [{"member": "1", "note": "[surface] + Sn(acac)₂ → [vacancy] + GaF₂(acac) + SnF(acac). In r²SCAN+rVV10 the vacancy can heal by 1.1 eV.", "r²SCAN+rVV10": 3.44, "HSE06-D3(BJ)": 2.93, "rev-vdW-DF2": 2.56, "RPBE": 0.98, "ωB97M-V": 3.29}, {"member": "2", "note": "[surface] + 2 Sn(acac)₂ → [vacancy] + GaF(acac)₂ + 2 SnF(acac). In r²SCAN+rVV10 the vacancy can heal by 1.1 eV.", "r²SCAN+rVV10": 3.17, "HSE06-D3(BJ)": 2.71, "rev-vdW-DF2": 2.37, "RPBE": 0.7, "ωB97M-V": 3.07}, {"member": "3", "note": "[surface] + 3 Sn(acac)₂ → [vacancy] + Ga(acac)₃ + 3 SnF(acac). In r²SCAN+rVV10 the vacancy can heal by 1.1 eV.", "r²SCAN+rVV10": 2.79, "HSE06-D3(BJ)": 2.39, "rev-vdW-DF2": 2.05, "RPBE": 0.42, "ωB97M-V": 2.73}], "agreement": {"margin": 0.03, "all methods but RPBE": {"on_each_member's_sign": {"agree": 3, "disagree": 0}, "on_each_pair's_order": {"agree": 3, "disagree": 0}}, "all methods": {"on_each_member's_sign": {"agree": 3, "disagree": 0}, "on_each_pair's_order": {"agree": 3, "disagree": 0}}, "HSE06-D3(BJ) against r²SCAN+rVV10": {"on_each_member's_sign": {"agree": 3, "disagree": 0}, "on_each_pair's_order": {"agree": 3, "disagree": 0}, "mean_difference": -0.457, "mean_absolute_difference_as_percent_of_the_mean_size": 14.6, "mean_absolute_difference_in_changes_between_members_as_percent_of_their_mean_size": 16.9}, "rev-vdW-DF2 against r²SCAN+rVV10": {"on_each_member's_sign": {"agree": 3, "disagree": 0}, "on_each_pair's_order": {"agree": 3, "disagree": 0}, "mean_difference": -0.807, "mean_absolute_difference_as_percent_of_the_mean_size": 25.7, "mean_absolute_difference_in_changes_between_members_as_percent_of_their_mean_size": 21.5}, "ωB97M-V against r²SCAN+rVV10": {"on_each_member's_sign": {"agree": 3, "disagree": 0}, "on_each_pair's_order": {"agree": 3, "disagree": 0}, "mean_difference": -0.103, "mean_absolute_difference_as_percent_of_the_mean_size": 3.3, "mean_absolute_difference_in_changes_between_members_as_percent_of_their_mean_size": 13.8}, "RPBE against r²SCAN+rVV10": {"on_each_member's_sign": {"agree": 3, "disagree": 0}, "on_each_pair's_order": {"agree": 3, "disagree": 0}, "mean_difference": -2.43, "mean_absolute_difference_as_percent_of_the_mean_size": 77.7, "mean_absolute_difference_in_changes_between_members_as_percent_of_their_mean_size": 15.4}}}]}